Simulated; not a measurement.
{"formula": "CsMgPdF6", "space_group": "Imma", "property": "effective masses", "method": {"name": "r²SCAN without spin–orbit coupling or phonons, as the bare bands' conductivity masses, averaged over each edge's carriers at 300 K", "program": "The DFT code and BoltzTraP2 26.3.1"}, "notes": ["A carrier's mass is the harmonic mean over directions.", "The distance to the next band is the least at one k-point, among the states within 0.1 eV of the edge.", "The moments are held in their order, which a real crystal may have lost at 300 K. Another order, even of nearly the same energy, can halve or double a heavy mass.", "Values are capped at 50 mₑ. A heavier mass is only rough, and the interpolation's noise can make it far too light.", "The remaining notes are on the crystal's structure and ground state.", "r²SCAN can choose the wrong magnetic order, or give one to a crystal that really has none."], "caution": "Some of these results are doubtful; see the notes after them.", "values": {"electron_mass_mₑ": 6.6, "electron_masses_by_direction_mₑ": {"along c": 3.1, "along a": 7.8, "along b": "over 50"}, "electron_density_of_states_mass_mₑ": 8.2, "effective_density_of_conduction_states_at_300_K_per_cm3": 5.9e+20, "distance_to_the_next_conduction_band_of_its_spin_eV": 0.01, "hole_mass_mₑ": 3.0, "hole_masses_by_direction_mₑ": {"along b": 1.1, "along c": 17, "along a": 41}, "hole_density_of_states_mass_mₑ": 5.9, "effective_density_of_valence_states_at_300_K_per_cm3": 3.6e+20, "distance_to_the_next_valence_band_of_its_spin_eV": 0.0}, "structure": {"cell": {"a": 7.189, "b": 7.832, "c": 10.274}, "sites": [["Cs", "4e", 0, 0.25, 0.6096], ["Mg", "4c", 0.25, 0.25, 0.25], ["Pd", "4a", 0, 0, 0], ["F", "4e", 0, 0.25, 0.3117], ["F", "4e", 0, 0.25, 0.9138], ["F", "16j", 0.1996, 0.063, 0.1206]], "relaxed_in": "r²SCAN", "starting_structure": "a calculated one from the Alexandria database"}, "ground_state": {"method": "r²SCAN", "program": "dft", "energy_above_hull_meV_per_atom": 22, "magnetic_order": "antiferromagnetic"}, "notes_on_the_results": {"notes": ["Electrons: 3.09 mₑ along c, 7.78 along a and over 1300 along b, with a harmonic mean of 6.63. Their density-of-states mass, with all bands and valleys, is 8.22 mₑ. At the edge's own wavevector, the next band of its spin lies 0.26 eV higher. Among the states within 0.1 eV of the edge, that vertical distance falls to about 0.01 eV.", "The gap of these bands, 0.98 eV, is well under HSE06's, 2.75, so their edges may be other states than the real ones, or have other shapes.", "The magnetic cell is twice as large as the crystal's primitive cell. That folds the bands, so the next band can be the same one, brought from another wavevector.", "The remaining notes are on the crystal's structure and ground state.", "Without a U, the gap in r²SCAN of a compound with moments on an open d shell can be several times too narrow."], "on_the_method": {"known_error": "We have no test on magnets or on bands as narrow as its electrons' and holes', whose masses depend strongly on the functional, and whose real carriers often hop as small polarons."}}, "run_times": {"this_property": ["r²SCAN single point with band energies, 6 runs (36 atoms, 72 k-points, spin-polarised): from 40 s (bands at 26 k-points) to 5.6 min (bands at 320 k-points) on 16 vCPUs, summing to 14 min.", "BoltzTraP2, band interpolation and Boltzmann transport (36 atoms, 12 bands, 396 irreducible k-points): 5 s on 4 vCPUs (AMD EPYC).", "Together these used 3.8 vCPU-hours."]}}